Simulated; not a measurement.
{"formula": "NaTlF4", "space_group": "P3_121", "property": "Pockels effect", "method": {"name": "r²SCAN perturbation theory for χ⁽²⁾, the Raman tensors, the Born charges and the vibrations at Γ, in a clamped cell at 0 K and at low optical frequency", "program": "The DFT code, with our own scripts for combining those by Veithen, Gonze and Ghosez's formula", "known_error": "In our tests on ten bulk crystals with gaps over 1.5 eV in r²SCAN, a main entry was typically 16% from the measured one and 0.6 to 1.3 times it, but three or four times off against films of AlN and GaN, and other entries were rougher."}, "notes": ["r is in Voigt's notation, with x along a and z along c. Symmetry gives the entries that aren't listed, and all change sign in the inverted crystal.", "Each largest value is over all polarisations of the light and directions of the field. The field's sense, which isn't given, is the one that makes r positive, and its parts' signs follow that.", "A field E changes the refractive index n by −n³rE/2.", "A direction in square brackets is a lattice vector's.", "The tests that give the known error had no compound of Tl.", "The values leave out spin–orbit coupling.", "The remaining notes are on the crystal's structure and ground state.", "The gap of a halide in r²SCAN is typically 25 to 35% too narrow, by our tests."], "structure": {"cell": {"a": 7.622, "c": 9.476}, "sites": [["Na", "6c", 0.1703, 0.5023, 0.3227], ["Tl", "3a", 0.1733, 0, "1/3"], ["Tl", "3a", 0.66, 0, "1/3"], ["F", "6c", 0.0051, 0.155, 0.4148], ["F", "6c", 0.0208, 0.6902, 0.4207], ["F", "6c", 0.1466, 0.4822, 0.5732], ["F", "6c", 0.1845, 0.4881, 0.072]], "relaxed_in": "r²SCAN", "starting_structure": "a calculated one from the Materials Cloud three-dimensional crystals database, as copied in the data set Massive Atomic Diversity"}, "values": {"largest_r_pm_per_V": 0.09, "largest_n3r_pm_per_V": 0.39, "largest_n3r_over_the_permittivity_along_the_field_pm_per_V": 0.05, "of_the_largest_r": {"light_polarised": "at θ = 61° from z and φ = −30° from x", "field": "along [110]", "electrons_part_pm_per_V": -0.01, "ions_part_pm_per_V": 0.1, "clamped_permittivity_along_the_field": 8.07, "vibrations_that_give_most": [{"frequency_cm-1": 169, "part_pm_per_V": 0.47, "kinetic_energy": "56% on F and 43% on Na"}, {"frequency_cm-1": 197, "part_pm_per_V": -0.35, "kinetic_energy": "75% on F and 17% on Na"}]}, "r_pm_per_V": {"r11": -0.06, "r41": 0.05}, "electrons_parts_pm_per_V": {"r11": 0.02, "r41": 0.0}, "ions_parts_pm_per_V": {"r11": -0.08, "r41": 0.05}, "refractive_indices_for_light_polarised": {"across c": 1.62, "along c": 1.612}}, "ground_state": {"method": "r²SCAN", "program": "dft", "energy_above_hull_meV_per_atom": 0, "magnetic_order": "none"}, "notes_on_the_results": {"notes": ["The electrons' response keeps r²SCAN's own gap, which is about 3.0 eV on its k-mesh, though a mesh can miss the band edges. The cell is clamped, as above its acoustic resonances, so the part that a piezoelectric strain adds is left out.", "An assumed error of 0.06 eV/Å² in the force constants could change the largest r by about 0.06 pm/V.", "The product n³r is largest for about the same light and field as r.", "The ratio of n³r to the clamped permittivity along the field is largest for about the same light and field as r."]}, "run_times": {"this_property": ["r²SCAN DFPT Raman tensors and χ⁽²⁾ with their ground state (36 atoms, 2×2×2 k-mesh, 3×3×3 k-mesh for the density and further k-points of its own for the field's response): 3.6 min on 16 vCPUs (Intel Xeon).", "r²SCAN DFPT Γ-point phonons, permittivity and Born charges with their ground state (36 atoms, 18 k-points, further k-points of its own for the field's response): 3.8 min on 16 vCPUs (Intel Xeon).", "Together these used 2.0 vCPU-hours."]}}